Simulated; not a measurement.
{"formula": "Ca2CuAlO5", "space_group": "Ima2", "property": "magnetic ground state among collinear orders", "method": {"name": "r²SCAN", "program": "dft", "known_error": "On oxides and halides that come out as metals without a U in our tests, it told rightly whether a magnet has a net moment or is an antiferromagnet in 25 of 44, and gave moments to 32 of 38 that have no magnetic order. Its competing phases and elements may have used one too. Put on one zero, their energies agreed within 0.13 meV per atom in nine of ten, but about one magnetic run in fifty ended in another state."}, "notes": ["The moments are spins alone, and a site's is that within a sphere whose radius is about 0.4 of its atom's shortest bond.", "A label such as O3 counts that element's sites, in the structure's order.", "Without a U, r²SCAN can turn an insulating oxide or halide with moments into a metal.", "r²SCAN can give a metal moments that are too large, or that the real one lacks, and can choose the wrong order."], "caution": "Some of these results are doubtful; see the notes after them.", "values": {"magnetic_order": "antiferromagnetic", "kind_of_order_is_decided_in_this_method": true, "net_moment_μB_per_formula_unit": 0.0, "site_moments_μB": {"Cu": [0.77, -0.77], "O3": [0.1, -0.1]}, "list_of_orders": [{"order": "the ground state's order (spins opposed in all of the Cu–Cu pairs at 3.81 Å and all at 7.23 Å)", "energy_meV_per_magnetic_atom": -69}, {"order": "spins opposed in all of the Cu–Cu pairs at 3.81 Å and none at 7.23 Å", "energy_meV_per_magnetic_atom": -66}, {"order": "spins opposed in half of the Cu–Cu pairs at 3.81 Å and all at 7.23 Å (0.4 μB on Cu)", "energy_meV_per_magnetic_atom": -22}, {"order": "spins opposed in half of the Cu–Cu pairs at 3.81 Å and none at 7.23 Å (0.4 μB on Cu)", "energy_meV_per_magnetic_atom": -14.9}, {"order": "parallel spins (0.3 μB on Cu)", "energy_meV_per_magnetic_atom": 0}]}, "structure": {"cell": {"a": 14.141, "b": 5.62, "c": 5.269}, "sites": [["Ca", "8c", 0.1068, 0.034, 0], ["Cu", "4a", 0, 0, 0.4895], ["Al", "4b", 0.25, 0.5813, 0.0393], ["O", "4b", 0.25, 0.6431, 0.3729], ["O", "8c", 0.0156, 0.7456, 0.2426], ["O", "8c", 0.1451, 0.0692, 0.4675]], "relaxed_in": "r²SCAN", "starting_structure": "a calculated one from the Alexandria database"}, "ground_state": {"method": "r²SCAN", "program": "dft", "energy_above_hull_meV_per_atom": 45}, "notes_on_the_results": {"notes": ["By their coarse meshes of k-points, the list's energies can be several meV off.", "Spins are opposed in all of the Cu–Cu pairs at 3.85 Å and in none at 5.27 Å. The spins form alternating (110) layers, 2.6 Å apart. The pairs that O bridges at over 140° are Cu–O–Cu at 3.85 Å (167°), all opposed.", "This is the lowest state found from nine collinear starts. The list's distances and energies, per Cu, are from rougher runs with fewer k-points, on the structure relaxed from parallel spins. With the two compared states relaxed and with the full k-points, this state lies 96 meV per Cu below parallel spins. The list leaves out further states, from −10.6 up."]}}